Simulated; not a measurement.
{"formula": "PbS", "space_group": "Fm-3m", "property": "electronic permittivity and Born charges", "method": {"name": "HSE06 perturbation theory, with the ions held, on the structure from r²SCAN+rVV10", "program": "dft", "known_error": "In our tests of HSE06 on 19 crystals without moments, the electronic permittivity was typically 2% from the measured one, and at worst 35% too low."}, "notes": ["The indices and the reflectance, at normal incidence, hold well below the gap and above the vibrations, and the polarisability is by Clausius and Mossotti's relation.", "The structure's stability wasn't tested in HSE06.", "The remaining notes are on the crystal's structure and ground state.", "The ground state's two gaps alone don't show whether spin–orbit coupling has inverted the bands.", "Without spin–orbit coupling, the gap in r²SCAN+rVV10 of a compound of Pb, Bi or Po can be far wider than the real one, as it is in PbTe and Bi₂Te₃.", "With spin–orbit coupling a gap in r²SCAN+rVV10 is usually too narrow, unless the bands are inverted, so it needn't be nearer the real one than the gap without."], "caution": "Some of these results are doubtful; see the notes after them.", "structure": {"cell": {"a": 5.941}, "sites": [["Pb", "4a", 0, 0, 0], ["S", "4b", 0.5, 0.5, 0.5]], "relaxed_in": "r²SCAN+rVV10", "starting_structure": "a calculated one from the Materials Project"}, "values": {"electronic_permittivity": 13.4, "refractive_index": 3.65, "principal_refractive_indices": [3.654, 3.654, 3.654], "birefringence": 0.0, "reflectance_below_the_gap": 0.325, "electronic_polarisability_Å3_per_formula_unit": 10.1, "electronic_permittivity_tensor": [[13.4, 0, 0], [0, 13.4, 0], [0, 0, 13.4]], "born_charges_e": [{"site": "Pb", "mean": 4.44}, {"site": "S", "mean": -4.44}]}, "measured": ["The measured electronic permittivity is 17.2 (quoted by Zhang et al., Physical Review B, 2009).", "Measured: electronic permittivity 16.8 (single crystal, 298 K, infrared reflectivity oscillator fit).", "Measured: electronic permittivity 18.4 (NaCl type, 77 K).", "Measured: refractive index 4.1 (rock salt, 300 K).", "Measured: refractive index 3.9 (at 589 nm)."], "ground_state": {"method": "r²SCAN+rVV10", "program": "dft", "energy_above_hull_meV_per_atom": 0, "magnetic_order": "none"}, "notes_on_the_results": {"notes": ["Where the gap without exact exchange is narrow or closed, as it is here, HSE06's electronic permittivity can be far off. In our test on PbS, as HSE06 relaxed it, it was 24% too low.", "Spin–orbit coupling more than halves the gap in r²SCAN+rVV10, so these values, which leave it out, may be far off.", "The remaining notes are on the crystal's structure and ground state.", "The crystal's relaxation began in space group Pnma with 8 atoms in the primitive cell, and ended within 0.03 Å of the higher symmetry of space group Fm-3m."]}, "run_times": {"this_property": ["HSE06 single point (2 atoms, 5×5×5 k-mesh): 6 s on 16 vCPUs (Intel Xeon).", "HSE06 DFPT permittivity and Born charges with their ground state (2 atoms, 5×5×5 k-mesh, 8×8×8 non-uniform k-mesh for the field's response in a reduced basis, 3×3×3 k-mesh for the exact exchange in that response): 37 s on 16 vCPUs (Intel Xeon).", "Together these used 11 vCPU-minutes."]}}